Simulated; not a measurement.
{"formula": "AuGeTe2", "space_group": "Pmm2", "property": "electric field gradients and quadrupole couplings", "method": {"name": "r²SCAN+rVV10", "program": "dft", "known_error": "In our tests on 74 crystals, 83 quadrupole couplings of various elements lay typically 10% from the measured ones, and within 25% four times in five, though small ones can be far off."}, "notes": ["Spin–orbit coupling is left out, which can move the gradients at and beside Au and Te. In our tests it moved some heavy elements' by next to nothing, and Bi's in Bi₂Se₃ by over half."], "caution": "Some of these results are doubtful; see the notes after them.", "structure": {"cell": {"a": 4.099, "b": 5.783, "c": 4.133}, "sites": [["Au", "1a", 0, 0, 0], ["Ge", "1d", 0.5, 0.5, 0.4767], ["Te", "1b", 0, 0.5, 0.0135], ["Te", "1c", 0.5, 0, 0.5019]], "relaxed_in": "r²SCAN+rVV10", "starting_structure": "a calculated one from the Alexandria database"}, "values": {"sites": null}, "ground_state": {"method": "r²SCAN+rVV10", "program": "dft", "energy_above_hull_meV_per_atom": 61, "magnetic_order": "none"}, "notes_on_the_results": {"notes": ["The gradients are for atoms at rest. Vzz is the tensor's principal value of largest size, in 10²¹ V/m², and η its asymmetry. C_Q is the size of eQVzz/h, for ¹⁹⁷Au, which has spin 3/2 and Q = +547 mb (Stone, IAEA, INDC(NDS)-0833, 2021). A site's number counts its element's sites in the structure's order. None is given as a value, since a gradient at Au didn't settle.", "The gradient at Au didn't settle, since its Vzz of about −0.55 changes by 0.50 on a coarser mesh of k-points.", "Vzz at other sites: Ge −1.31, Te1 +8.15, Te2 −5.31.", "At another element's site that isn't called unsure, a coarser mesh of k-points may change the gradient by up to a quarter, or by 0.04 × 10²¹ V/m² where it is small."]}, "run_times": {"this_property": ["r²SCAN+rVV10 single point with electric field gradients, 2 runs (4 atoms, 800 eV cutoff): 43 s (3,920 k-points) and 2.0 min (10,108 k-points) on 16 vCPUs (AMD EPYC)."]}}